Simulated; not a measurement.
{"formula": "B2P2N2Br4Cl6", "space_group": "Cmce", "property": "orbital make-up of the electronic states", "method": {"name": "r²SCAN+rVV10, with Löwdin's projections of the states", "program": "our DFT code", "known_error": "In our tests on 61 crystals, our DFT code and VASP agreed within 0.05 eV on a centre and 1 point on a share nine times in ten, but another choice of orbitals often changes a share by 10 to 60% of itself, and typically moves a centre by 0.1 eV, or by 0.3 for an early metal's d and 0.7 for a metal's p."}, "notes": ["Our DFT code projects the states on free atoms' orbitals, made orthogonal by Löwdin's method, and our own script averages over energy, so counts and shares are approximate.", "A shell's centre is the mean energy of the middle 80% of its filled states, over all its element's atoms, and its marks are the means around their 10% and 90% points. Its count includes its share of the bonds, so a formally empty shell has one too.", "What a shell has below the lowest energy that is counted, as in the 2s bands of N, O and F, is left out, so its count can be short.", "Energies are from the valence-band top, and states are counted down to −12 eV. A shell may have gaps between its marks, so its centre is a mean and needn't be a level. Weight in a distant band can pull a mark far out, and the centre too.", "The shares of the highest filled and the lowest empty state are means over any states that are degenerate with them. Those within 0.3 eV can differ, since a flatter band nearby can outweigh that state.", "These states are calculated without spin–orbit coupling, which would split Br 4p.", "The remaining notes are on the crystal's structure and ground state.", "In a crystal of molecules, the gap in r²SCAN+rVV10 was typically 35 to 45% narrower than by G₀W₀ in our tests."], "caution": "Some of these results are doubtful; see the notes after them.", "structure": {"cell": {"a": 13.199, "b": 11.894, "c": 10.058}, "sites": [["B", "8d", 0.0823, 0, 0], ["P", "8f", 0, 0.0018, 0.2618], ["N", "8f", 0, 0.0156, 0.1071], ["Br", "16g", 0.17, 0.1373, 0.9714], ["Cl", "8f", 0, 0.1544, 0.667], ["Cl", "16g", 0.1215, 0.0726, 0.3388]], "relaxed_in": "r²SCAN+rVV10", "starting_structure": "a measured one from the Crystallography Open Database"}, "values": {"filled_shells": {"B 2p": {"electrons_per_atom": 1.4, "centre_eV": -4.27, "lower_mark_eV": -7.9, "upper_mark_eV": -2.2}, "P 3p": {"electrons_per_atom": 1.5, "centre_eV": -6.63, "lower_mark_eV": -8.3, "upper_mark_eV": -4.3}, "N 2p": {"electrons_per_atom": 4.2, "centre_eV": -4.51, "lower_mark_eV": -9.7, "upper_mark_eV": -0.7}, "Br 4p": {"electrons_per_atom": 5.3, "centre_eV": -1.09, "lower_mark_eV": -3.9, "upper_mark_eV": -0.1}, "Cl 3p": {"electrons_per_atom": 5.1, "centre_eV": -3.7, "lower_mark_eV": -6.9, "upper_mark_eV": -2.2}}, "shares_within_0.3_eV_of_the_valence_band_top_percent": {"Br 4p": 90, "N 2p": 7, "Cl 3p": 2, "the rest": 1}, "shares_within_0.3_eV_of_the_conduction_band_bottom_percent": {"Cl 3p": 45, "P 3p": 9, "N 2p": 2, "Br 4p": 1, "B 2p": 1, "the rest": 42}, "shares_of_the_highest_filled_state_percent": {"Br 4p": 99, "Cl 3p": 1}, "shares_of_the_lowest_empty_state_percent": {"Cl 3p": 44, "P 3p": 12, "B 2p": 2, "N 2p": 1, "Br 4p": 1, "the rest": 40}}, "ground_state": {"method": "r²SCAN+rVV10", "program": "our DFT code", "energy_above_hull_meV_per_atom": 53, "magnetic_order": "none"}, "notes_on_the_results": {"notes": ["The rest of the states lies in shells that aren't named, such as most elements' outer s, or in no orbital, as between the atoms. At the conduction-band bottom it is so large that the named shells are a poor description."]}, "run_times": {"this_property": ["Our DFT code, r²SCAN+rVV10 single point with density of states (32 atoms, 3×3×3 k-mesh, 294-point k-mesh for the density of states): 77 s on 16 vCPUs (AMD EPYC)."]}}